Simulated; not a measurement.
{"material": "amorphous Ti₀.₇Be₀.₃O₁.₇ on Si", "family": "amorphous insulators on silicon, germanium and other cubic channels", "design": {"channel": "Si", "host": "Ti", "guest": "Be", "share": 0.3, "nitrogen": 0}, "what": "one periodic stack of amorphous Ti₀.₇Be₀.₃O₁.₇ and Si(001), with two interfaces", "formula": "Be14Ti32O94Si88", "method": "A stack is periodic, with two abrupt interfaces on Si(001), and has no native oxide, interlayer, hydrogen or fixed charge. The insulator has just enough extra anions to take the electrons of the faces' cut bonds. The insulator was melted and quenched between the faces by the learned potential PET-MAD, with every mass set to 25 u, under restraints that keep the channel whole, its back bonds free of anions, the anions apart and the film unpolarised. Then r²SCAN relaxed it for up to about eight steps at one k-point, with the channel's inner planes held, and lined up the two sides by the potentials at their atoms. The insulator's edges are medians over 6 cells of the glass alone, which PET-MAD quenched and r²SCAN relaxed. They are from PBE0 with 1/ε∞ of exact exchange, in one snapshot of PET-MAD's zero-point and 300 K vibrations. The channel's edges are HSE06's at r²SCAN's lattice, with the valence edge raised as spin–orbit coupling raises r²SCAN's. The code is our DFT code, but for the channel's lattice and spin–orbit shift and the glass's ε∞, which are VASP's.", "check_against_measurements": {"summary": "This method failed its check, against internal photoemission from one group on 12 channels and photoemission from seven groups on silicon. Between channels, a change in the insulator's conduction edge over the channel's valence edge was 0.68 eV off (root mean square), where 0.5 was allowed and predicting no change gives 0.70. A change of insulator was 0.69 eV off for electrons, against 0.64, and 0.87 for holes, against 0.92. Without silica, both were about twice as far off as predicting no change. Against internal photoemission, the conduction edges of insulators other than silica lay 0.5 eV too low on silicon, on average, and 0.5 eV too high on germanium. Barriers for holes were 0.7 eV too high on average, and Al₂O₃'s and HfO₂'s on silicon 0.9 to 2.3 eV too high. Nine of the alloy channels weren't compared, SiGe among them. The channel's gap, which the barrier for electrons subtracts, is unchecked, as are the density, the permittivity and the bonds.", "properties": {}}, "caveats": ["The potential feels no long-range field, and it sets where the ions near the interface end up, and so the interface's dipole. Melting eight pairs again in r²SCAN moved their mean barriers by up to 0.7 eV, and the standard errors leave that out.", "A stack has a gap if r²SCAN gives it over 0.3 eV at its one k-point. The others are averaged in, and the mean is unsound if they are the majority.", "By our own rule, a cell is partly crystallised if its cations' strongest Bragg peak is over half a perfect crystal's. Glassy ones have 0.15 to 0.4 of it, and some lie between.", "The hybrid's gaps of these glasses can miss those of real films by about 2 eV either way. Silica's is 9.9 eV against a measured 8.9 (Afanas'ev and Stesmans, 2000)."], "against_photoemission": "This very pair wasn't compared. In the check's TiO₂ on Si, the barrier for holes is 1.13 eV above one group's measured value. This design may miss by another amount.", "this_stack": {"electron_barrier_ev": null, "hole_barrier_ev": null, "r2scan_gap_at_one_k_point_ev": 0.105}, "mean_of_all_stacks": {"electron_barrier_ev": null, "hole_barrier_ev": null, "percent_with_a_gap": 20.0}, "partly_crystallised": false, "strongest_bragg_peak_of_the_cations": 0.198, "mean_atom_of_the_channel_faces": {"bonds_to_insulator_anions": 2.0, "bonds_to_insulator_cations": 0.0, "bonds_along_the_face": 0.0, "share_with_under_four_bonds": 0.0}, "largest_force_left_ev_angstrom": 0.112, "quench_ps": 14.7, "structure_from_learned_potential": {"lattice_angstrom": [[10.88, 0.0, 0.0], [0.0, 10.88, 0.0], [0.0, 0.0, 30.707]], "sites_fractional": [["Si", 0.9717, 0.9964, 0.4446], ["Si", 0.2676, 0.2731, 0.442], ["Si", 0.968, 0.4799, 0.4429], ["Si", 0.2698, 0.774, 0.4451], ["Si", 0.4796, 0.9815, 0.4427], ["Si", 0.7665, 0.2681, 0.4457], ["Si", 0.4671, 0.4859, 0.4448], ["Si", 0.7861, 0.7656, 0.4473], ["Si", 0.1197, 0.3773, 0.3996], ["Si", 0.3765, 0.128, 0.3991], ["Si", 0.1223, 0.8823, 0.4027], ["Si", 0.3705, 0.6302, 0.3985], ["Si", 0.6219, 0.3798, 0.4029], ["Si", 0.8683, 0.1303, 0.3975], ["Si", 0.6281, 0.8683, 0.4033], ["Si", 0.8728, 0.6242, 0.3972], ["Si", 0.0005, 0.2493, 0.3543], ["Si", 0.2483, 0.0014, 0.3557], ["Si", 0.0034, 0.752, 0.3558], ["Si", 0.2466, 0.5017, 0.3548], ["Si", 0.5037, 0.2526, 0.3556], ["Si", 0.7456, 0.9978, 0.3556], ["Si", 0.5032, 0.7494, 0.3554], ["Si", 0.7445, 0.5002, 0.355], ["Si", 0.125, 0.125, 0.31], ["Si", 0.375, 0.375, 0.31], ["Si", 0.125, 0.625, 0.31], ["Si", 0.375, 0.875, 0.31], ["Si", 0.625, 0.125, 0.31], ["Si", 0.875, 0.375, 0.31], ["Si", 0.625, 0.625, 0.31], ["Si", 0.875, 0.875, 0.31], ["Si", 0.0, 0.0, 0.2657], ["Si", 0.25, 0.25, 0.2657], ["Si", 0.0, 0.5, 0.2657], ["Si", 0.25, 0.75, 0.2657], ["Si", 0.5, 0.0, 0.2657], ["Si", 0.75, 0.25, 0.2657], ["Si", 0.5, 0.5, 0.2657], ["Si", 0.75, 0.75, 0.2657], ["Si", 0.125, 0.375, 0.2214], ["Si", 0.375, 0.125, 0.2214], ["Si", 0.125, 0.875, 0.2214], ["Si", 0.375, 0.625, 0.2214], ["Si", 0.625, 0.375, 0.2214], ["Si", 0.875, 0.125, 0.2214], ["Si", 0.625, 0.875, 0.2214], ["Si", 0.875, 0.625, 0.2214], ["Si", 0.0, 0.25, 0.1772], ["Si", 0.25, 0.0, 0.1772], ["Si", 0.0, 0.75, 0.1772], ["Si", 0.25, 0.5, 0.1772], ["Si", 0.5, 0.25, 0.1772], ["Si", 0.75, 0.0, 0.1772], ["Si", 0.5, 0.75, 0.1772], ["Si", 0.75, 0.5, 0.1772], ["Si", 0.125, 0.125, 0.1329], ["Si", 0.375, 0.375, 0.1329], ["Si", 0.125, 0.625, 0.1329], ["Si", 0.375, 0.875, 0.1329], ["Si", 0.625, 0.125, 0.1329], ["Si", 0.875, 0.375, 0.1329], ["Si", 0.625, 0.625, 0.1329], ["Si", 0.875, 0.875, 0.1329], ["Si", 0.0024, 0.0016, 0.0909], ["Si", 0.2585, 0.2397, 0.0877], ["Si", 0.0043, 0.4985, 0.0876], ["Si", 0.2487, 0.7503, 0.0878], ["Si", 0.5032, 0.0005, 0.0858], ["Si", 0.7442, 0.2522, 0.091], ["Si", 0.4973, 0.5061, 0.0884], ["Si", 0.7494, 0.7468, 0.0869], ["Si", 0.1257, 0.3581, 0.0462], ["Si", 0.391, 0.1308, 0.0371], ["Si", 0.1306, 0.8873, 0.0454], ["Si", 0.3707, 0.6252, 0.0418], ["Si", 0.6285, 0.3829, 0.0468], ["Si", 0.8688, 0.1229, 0.0511], ["Si", 0.6222, 0.868, 0.0409], ["Si", 0.883, 0.6285, 0.0424], ["Si", 0.9732, 0.2529, 0.0044], ["Si", 0.2764, 0.9826, 0.9975], ["Si", 0.9815, 0.7902, 0.0029], ["Si", 0.2627, 0.4686, 0.0039], ["Si", 0.4972, 0.2967, 0.994], ["Si", 0.7693, 0.9877, 0.0041], ["Si", 0.4759, 0.765, 0.9941], ["Si", 0.7802, 0.4732, 0.0031], ["Ti", 0.1788, 0.4122, 0.7831], ["O", 0.5476, 0.4234, 0.8545], ["O", 0.378, 0.3859, 0.9853], ["O", 0.6772, 0.057, 0.561], ["O", 0.1244, 0.9349, 0.7805], ["Ti", 0.8391, 0.371, 0.6699], ["O", 0.2411, 0.6542, 0.896], ["O", 0.7261, 0.8517, 0.713], ["Be", 0.3993, 0.4931, 0.6076], ["O", 0.0002, 0.1656, 0.9626], ["Be", 0.0659, 0.2905, 0.8551], ["O", 0.5451, 0.1053, 0.8958], ["Ti", 0.5667, 0.7117, 0.8887], ["O", 0.7354, 0.3208, 0.8837], ["O", 0.9816, 0.9466, 0.6636], ["O", 0.5005, 0.5742, 0.7624], ["O", 0.1675, 0.1259, 0.6343], ["O", 0.2632, 0.8755, 0.8531], ["O", 0.7992, 0.6005, 0.7443], ["O", 0.7118, 0.197, 0.487], ["Ti", 0.2766, 0.9895, 0.5995], ["Ti", 0.9969, 0.8607, 0.8344], ["Be", 0.4749, 0.9409, 0.5278], ["Ti", 0.6797, 0.1626, 0.9161], ["O", 0.8552, 0.6215, 0.5938], ["O", 0.7625, 0.4083, 0.6205], ["O", 0.9786, 0.5779, 0.8937], ["O", 0.3682, 0.8864, 0.457], ["O", 0.475, 0.8001, 0.7021], ["O", 0.1065, 0.2923, 0.5643], ["O", 0.0125, 0.9938, 0.8782], ["O", 0.0103, 0.0799, 0.7309], ["O", 0.3687, 0.0526, 0.7456], ["O", 0.762, 0.083, 0.8695], ["O", 0.6168, 0.9152, 0.6394], ["Ti", 0.879, 0.7244, 0.5442], ["O", 0.3729, 0.872, 0.9855], ["O", 0.2178, 0.8874, 0.6999], ["Ti", 0.2627, 0.7106, 0.8405], ["O", 0.8371, 0.8683, 0.5611], ["Ti", 0.9962, 0.0895, 0.6341], ["O", 0.6992, 0.681, 0.6634], ["O", 0.7756, 0.12, 0.7371], ["O", 0.3938, 0.0211, 0.6485], ["O", 0.0569, 0.505, 0.7513], ["O", 0.9281, 0.0837, 0.5824], ["Be", 0.1915, 0.4055, 0.5628], ["O", 0.6692, 0.9441, 0.7952], ["O", 0.4298, 0.0063, 0.5696], ["O", 0.52, 0.4667, 0.6349], ["O", 0.218, 0.0323, 0.9523], ["Ti", 0.0716, 0.1134, 0.7884], ["O", 0.2625, 0.6077, 0.7087], ["O", 0.7022, 0.6065, 0.8825], ["O", 0.7329, 0.3895, 0.794], ["O", 0.2303, 0.7031, 0.4884], ["O", 0.9086, 0.9974, 0.8063], ["Ti", 0.2934, 0.9646, 0.8041], ["O", 0.0185, 0.7208, 0.6969], ["O", 0.8784, 0.8827, 0.457], ["O", 0.0965, 0.423, 0.8352], ["O", 0.6822, 0.3685, 0.6982], ["Ti", 0.054, 0.9012, 0.7169], ["O", 0.1896, 0.0416, 0.5528], ["O", 0.578, 0.1931, 0.6361], ["O", 0.3693, 0.3759, 0.457], ["O", 0.1697, 0.5094, 0.9654], ["O", 0.9992, 0.0724, 0.489], ["Ti", 0.5624, 0.0378, 0.6098], ["Be", 0.1228, 0.6178, 0.5064], ["Be", 0.8482, 0.6349, 0.8662], ["O", 0.1808, 0.5335, 0.5441], ["Be", 0.8983, 0.081, 0.8492], ["O", 0.5921, 0.8657, 0.8742], ["O", 0.2393, 0.833, 0.6011], ["O", 0.7772, 0.7011, 0.4949], ["Ti", 0.1063, 0.5646, 0.6937], ["Ti", 0.603, 0.013, 0.8459], ["O", 0.1316, 0.2668, 0.7656], ["Ti", 0.4852, 0.6509, 0.5387], ["Ti", 0.6881, 0.5639, 0.6192], ["O", 0.5321, 0.0268, 0.4914], ["O", 0.053, 0.7501, 0.959], ["O", 0.4938, 0.8051, 0.5274], ["O", 0.0155, 0.5579, 0.4831], ["Ti", 0.0954, 0.0991, 0.9189], ["O", 0.2246, 0.1133, 0.8162], ["O", 0.9175, 0.5264, 0.6706], ["O", 0.7118, 0.5075, 0.9581], ["Ti", 0.7887, 0.9569, 0.7581], ["Be", 0.9575, 0.585, 0.6252], ["O", 0.8713, 0.3716, 0.4594], ["O", 0.297, 0.3928, 0.5993], ["Ti", 0.3706, 0.9451, 0.6995], ["Be", 0.6449, 0.1019, 0.5128], ["Ti", 0.4435, 0.5039, 0.8118], ["O", 0.1349, 0.2369, 0.8938], ["O", 0.3667, 0.3425, 0.7928], ["Be", 0.8149, 0.006, 0.5666], ["O", 0.9169, 0.8334, 0.7511], ["O", 0.5311, 0.238, 0.7311], ["Be", 0.6542, 0.3337, 0.8337], ["Be", 0.9078, 0.1791, 0.7179], ["O", 0.0528, 0.7224, 0.5462], ["O", 0.0999, 0.6083, 0.6268], ["Ti", 0.8407, 0.7172, 0.7066], ["O", 0.976, 0.2001, 0.8315], ["O", 0.5211, 0.711, 0.9471], ["O", 0.8781, 0.3234, 0.7352], ["O", 0.3404, 0.7921, 0.7797], ["Ti", 0.5278, 0.3167, 0.6684], ["O", 0.449, 0.6485, 0.8516], ["O", 0.3707, 0.618, 0.5837], ["O", 0.1294, 0.3985, 0.6721], ["O", 0.4491, 0.0436, 0.82], ["O", 0.0942, 0.6996, 0.8294], ["Ti", 0.3906, 0.6863, 0.7382], ["Ti", 0.6967, 0.269, 0.7512], ["O", 0.8935, 0.5528, 0.8234], ["Ti", 0.2249, 0.2958, 0.6425], ["O", 0.8782, 0.7771, 0.8557], ["Be", 0.0288, 0.5611, 0.8438], ["Ti", 0.4417, 0.1893, 0.7805], ["O", 0.2088, 0.2172, 0.486], ["Ti", 0.1077, 0.6208, 0.9277], ["O", 0.2843, 0.5584, 0.8025], ["O", 0.6211, 0.6171, 0.5711], ["O", 0.6024, 0.2131, 0.8068], ["O", 0.7187, 0.071, 0.9643], ["Ti", 0.1856, 0.6731, 0.5815], ["Ti", 0.6491, 0.4402, 0.9075], ["Be", 0.6258, 0.8135, 0.6766], ["O", 0.8794, 0.3648, 0.9905], ["O", 0.3609, 0.2931, 0.6751], ["O", 0.9087, 0.2105, 0.6652], ["O", 0.874, 0.8879, 0.9884], ["O", 0.578, 0.302, 0.9477], ["Ti", 0.8748, 0.4785, 0.7724], ["O", 0.5001, 0.5506, 0.4908], ["Ti", 0.1029, 0.1594, 0.5271]]}, "structure_after_r2scan": {"lattice_angstrom": [[10.88, 0.0, 0.0], [0.0, 10.88, 0.0], [0.0, 0.0, 30.707]], "sites_fractional": [["Si", 0.9712, 0.9913, 0.4418], ["Si", 0.2727, 0.2718, 0.4395], ["Si", 0.9632, 0.4836, 0.4438], ["Si", 0.2705, 0.7684, 0.4431], ["Si", 0.4772, 0.9769, 0.4411], ["Si", 0.7671, 0.2662, 0.4452], ["Si", 0.4697, 0.4851, 0.4429], ["Si", 0.7827, 0.7647, 0.4436], ["Si", 0.1189, 0.3791, 0.4015], ["Si", 0.3785, 0.1264, 0.3976], ["Si", 0.1232, 0.8794, 0.402], ["Si", 0.3726, 0.6285, 0.3972], ["Si", 0.6236, 0.3785, 0.4026], ["Si", 0.8684, 0.1296, 0.397], ["Si", 0.6266, 0.8684, 0.4017], ["Si", 0.8725, 0.6233, 0.3956], ["Si", 0.0012, 0.2508, 0.3547], ["Si", 0.2482, 0.0, 0.355], ["Si", 0.0036, 0.7516, 0.3549], ["Si", 0.2457, 0.5002, 0.3549], ["Si", 0.5049, 0.2526, 0.3549], ["Si", 0.7459, 0.9982, 0.3548], ["Si", 0.5028, 0.7488, 0.3543], ["Si", 0.7443, 0.4986, 0.3541], ["Si", 0.125, 0.125, 0.31], ["Si", 0.375, 0.375, 0.31], ["Si", 0.125, 0.625, 0.31], ["Si", 0.375, 0.875, 0.31], ["Si", 0.625, 0.125, 0.31], ["Si", 0.875, 0.375, 0.31], ["Si", 0.625, 0.625, 0.31], ["Si", 0.875, 0.875, 0.31], ["Si", 0.0, 0.0, 0.2657], ["Si", 0.25, 0.25, 0.2657], ["Si", 0.0, 0.5, 0.2657], ["Si", 0.25, 0.75, 0.2657], ["Si", 0.5, 0.0, 0.2657], ["Si", 0.75, 0.25, 0.2657], ["Si", 0.5, 0.5, 0.2657], ["Si", 0.75, 0.75, 0.2657], ["Si", 0.125, 0.375, 0.2214], ["Si", 0.375, 0.125, 0.2214], ["Si", 0.125, 0.875, 0.2214], ["Si", 0.375, 0.625, 0.2214], ["Si", 0.625, 0.375, 0.2214], ["Si", 0.875, 0.125, 0.2214], ["Si", 0.625, 0.875, 0.2214], ["Si", 0.875, 0.625, 0.2214], ["Si", 0.0, 0.25, 0.1772], ["Si", 0.25, 0.0, 0.1772], ["Si", 0.0, 0.75, 0.1772], ["Si", 0.25, 0.5, 0.1772], ["Si", 0.5, 0.25, 0.1772], ["Si", 0.75, 0.0, 0.1772], ["Si", 0.5, 0.75, 0.1772], ["Si", 0.75, 0.5, 0.1772], ["Si", 0.125, 0.125, 0.1329], ["Si", 0.375, 0.375, 0.1329], ["Si", 0.125, 0.625, 0.1329], ["Si", 0.375, 0.875, 0.1329], ["Si", 0.625, 0.125, 0.1329], ["Si", 0.875, 0.375, 0.1329], ["Si", 0.625, 0.625, 0.1329], ["Si", 0.875, 0.875, 0.1329], ["Si", 0.0027, 0.0017, 0.0907], ["Si", 0.2575, 0.2403, 0.0875], ["Si", 0.004, 0.498, 0.0876], ["Si", 0.2491, 0.7495, 0.0878], ["Si", 0.503, 0.0002, 0.0857], ["Si", 0.7454, 0.2508, 0.0907], ["Si", 0.4971, 0.5058, 0.0883], ["Si", 0.7491, 0.7467, 0.0869], ["Si", 0.1242, 0.3578, 0.0456], ["Si", 0.3891, 0.1295, 0.0368], ["Si", 0.1305, 0.886, 0.0453], ["Si", 0.3693, 0.6237, 0.041], ["Si", 0.6274, 0.3811, 0.0467], ["Si", 0.8695, 0.1222, 0.05], ["Si", 0.6214, 0.8672, 0.0405], ["Si", 0.882, 0.6276, 0.0422], ["Si", 0.9712, 0.2542, 0.0033], ["Si", 0.2761, 0.9802, 0.9975], ["Si", 0.9808, 0.7896, 0.0034], ["Si", 0.2618, 0.4667, 0.0032], ["Si", 0.4942, 0.2954, 0.9948], ["Si", 0.7699, 0.9852, 0.004], ["Si", 0.4737, 0.7645, 0.9945], ["Si", 0.7784, 0.4724, 0.0033], ["Ti", 0.1759, 0.4172, 0.7844], ["O", 0.5434, 0.4242, 0.8551], ["O", 0.377, 0.3852, 0.983], ["O", 0.6724, 0.0428, 0.5587], ["O", 0.1284, 0.9385, 0.7795], ["Ti", 0.8293, 0.3679, 0.6702], ["O", 0.236, 0.6545, 0.8966], ["O", 0.727, 0.8521, 0.7138], ["Be", 0.3812, 0.4748, 0.6069], ["O", 0.9968, 0.1716, 0.9595], ["Be", 0.0685, 0.29, 0.8556], ["O", 0.5472, 0.1043, 0.8955], ["Ti", 0.5647, 0.7118, 0.8892], ["O", 0.7312, 0.3212, 0.8833], ["O", 0.9731, 0.9415, 0.6669], ["O", 0.4976, 0.5676, 0.7631], ["O", 0.1546, 0.1219, 0.6331], ["O", 0.2683, 0.8745, 0.8505], ["O", 0.7996, 0.5926, 0.741], ["O", 0.7116, 0.1922, 0.486], ["Ti", 0.276, 0.9821, 0.5968], ["Ti", 0.9919, 0.8583, 0.8353], ["Be", 0.4774, 0.9328, 0.5264], ["Ti", 0.6822, 0.1621, 0.9164], ["O", 0.876, 0.6112, 0.5866], ["O", 0.746, 0.4088, 0.6218], ["O", 0.9716, 0.5792, 0.8937], ["O", 0.3674, 0.8813, 0.4564], ["O", 0.4782, 0.7893, 0.6988], ["O", 0.0871, 0.2861, 0.5554], ["O", 0.0134, 0.9927, 0.8776], ["O", 0.0083, 0.0839, 0.731], ["O", 0.3847, 0.0367, 0.7428], ["O", 0.7649, 0.0844, 0.8688], ["O", 0.6191, 0.9154, 0.6394], ["Ti", 0.8904, 0.7164, 0.5349], ["O", 0.3717, 0.8709, 0.983], ["O", 0.2158, 0.8851, 0.6978], ["Ti", 0.2622, 0.7077, 0.8424], ["O", 0.8387, 0.8524, 0.5564], ["Ti", 0.9852, 0.0828, 0.6356], ["O", 0.7161, 0.689, 0.6606], ["O", 0.7718, 0.1215, 0.7379], ["O", 0.3902, 0.0145, 0.6461], ["O", 0.0539, 0.5071, 0.7518], ["O", 0.9112, 0.0649, 0.5863], ["Be", 0.1753, 0.3949, 0.5609], ["O", 0.6704, 0.9446, 0.7951], ["O", 0.4283, 0.0015, 0.5672], ["O", 0.4841, 0.4432, 0.6393], ["O", 0.2158, 0.0302, 0.9522], ["Ti", 0.0793, 0.1171, 0.7863], ["O", 0.2631, 0.601, 0.7092], ["O", 0.6972, 0.607, 0.8822], ["O", 0.7279, 0.3871, 0.7944], ["O", 0.2308, 0.6908, 0.4852], ["O", 0.91, 0.9966, 0.8061], ["Ti", 0.301, 0.954, 0.7999], ["O", 0.0167, 0.7164, 0.6969], ["O", 0.8796, 0.877, 0.456], ["O", 0.0902, 0.4242, 0.8358], ["O", 0.6735, 0.3571, 0.6986], ["Ti", 0.055, 0.8985, 0.7176], ["O", 0.1845, 0.0339, 0.5523], ["O", 0.5718, 0.1872, 0.6342], ["O", 0.3709, 0.3764, 0.4556], ["O", 0.1681, 0.5034, 0.9636], ["O", 0.999, 0.0684, 0.4864], ["Ti", 0.5594, 0.0345, 0.6086], ["Be", 0.1212, 0.615, 0.5052], ["Be", 0.8413, 0.6344, 0.8669], ["O", 0.1712, 0.5241, 0.5424], ["Be", 0.9028, 0.0799, 0.8488], ["O", 0.5954, 0.865, 0.8741], ["O", 0.2484, 0.8233, 0.5983], ["O", 0.7705, 0.6974, 0.4911], ["Ti", 0.1069, 0.5587, 0.694], ["Ti", 0.605, 0.0127, 0.8467], ["O", 0.1274, 0.2726, 0.7649], ["Ti", 0.4887, 0.6399, 0.5389], ["Ti", 0.7263, 0.5757, 0.6146], ["O", 0.5329, 0.0185, 0.4898], ["O", 0.0526, 0.7487, 0.959], ["O", 0.49, 0.7951, 0.5287], ["O", 0.9987, 0.5711, 0.4846], ["Ti", 0.096, 0.0986, 0.919], ["O", 0.2488, 0.1201, 0.8044], ["O", 0.9176, 0.5185, 0.6648], ["O", 0.7097, 0.5086, 0.9578], ["Ti", 0.7904, 0.958, 0.7589], ["Be", 0.9711, 0.5776, 0.6222], ["O", 0.8696, 0.372, 0.4595], ["O", 0.2757, 0.3768, 0.599], ["Ti", 0.3733, 0.9349, 0.6967], ["Be", 0.6443, 0.0947, 0.5107], ["Ti", 0.4392, 0.5009, 0.8132], ["O", 0.1449, 0.2301, 0.8912], ["O", 0.3597, 0.3458, 0.794], ["Be", 0.8058, 0.9871, 0.5661], ["O", 0.919, 0.8318, 0.7522], ["O", 0.52, 0.2379, 0.734], ["Be", 0.6485, 0.3331, 0.835], ["Be", 0.9024, 0.1827, 0.7189], ["O", 0.0639, 0.7251, 0.5439], ["O", 0.109, 0.605, 0.6266], ["Ti", 0.8431, 0.7192, 0.707], ["O", 0.9837, 0.1974, 0.8307], ["O", 0.5189, 0.7085, 0.9469], ["O", 0.8746, 0.3256, 0.7347], ["O", 0.3418, 0.7893, 0.7755], ["Ti", 0.5164, 0.3065, 0.6695], ["O", 0.4451, 0.651, 0.8514], ["O", 0.3677, 0.5988, 0.581], ["O", 0.1273, 0.3951, 0.6752], ["O", 0.4506, 0.0342, 0.8197], ["O", 0.0903, 0.7021, 0.8299], ["Ti", 0.3949, 0.6789, 0.7362], ["Ti", 0.6851, 0.2655, 0.7528], ["O", 0.8883, 0.5562, 0.8228], ["Ti", 0.2172, 0.2839, 0.6456], ["O", 0.8703, 0.7784, 0.8558], ["Be", 0.0221, 0.5639, 0.8443], ["Ti", 0.4278, 0.1828, 0.783], ["O", 0.2234, 0.2049, 0.4836], ["Ti", 0.1015, 0.6178, 0.9285], ["O", 0.2795, 0.5597, 0.8042], ["O", 0.6241, 0.6078, 0.5729], ["O", 0.5934, 0.2131, 0.8088], ["O", 0.7205, 0.0677, 0.9631], ["Ti", 0.1907, 0.6657, 0.5791], ["Ti", 0.6433, 0.4369, 0.9096], ["Be", 0.6322, 0.8135, 0.6756], ["O", 0.8771, 0.3651, 0.9884], ["O", 0.3492, 0.2636, 0.6768], ["O", 0.8999, 0.2096, 0.6654], ["O", 0.8751, 0.8872, 0.9869], ["O", 0.5765, 0.2993, 0.9478], ["Ti", 0.8707, 0.4753, 0.7727], ["O", 0.5058, 0.5475, 0.4896], ["Ti", 0.108, 0.1534, 0.5214]]}, "definitions": "The barrier for holes is the channel's valence edge less the insulator's, and that for electrons is the insulator's conduction edge less the channel's. By our own rule, the glass's valence edge passes over one filled level for every 20 anions, which in oxides usually puts it 0.2 to 0.7 eV under the highest, and with nitrogen can put it further. Its conduction edge passes over up to as many empty levels that are spread over fewer than ten atoms.", "notes_on_the_results": {"why_null": "Most of this design's stacks have no gap, so charge can cross their interfaces and pin the line-up. The mean barriers are left null, as are those of each stack with no gap."}, "run_times": ["r²SCAN and HSE06 on the channel's crystal in our DFT code (8 atoms): 26 s on 16 vCPUs (Intel Xeon).", "melt, quench and vibrations of the glass with PET-MAD, 6 runs (108 atoms): 2,177 to 2,855 s each on 4 vCPUs (AMD EPYC).", "r²SCAN relaxation of the glass in our DFT code, 6 runs (108 atoms): 207 to 494 s each on 16 vCPUs (Intel Xeon).", "levels of the glass in our DFT code, once with HSE06 and twice with dielectric-dependent PBE0, 6 runs (108 atoms): 280 to 681 s each on 16 vCPUs (AMD EPYC, Intel Xeon).", "melt and quench of the insulator on the channel with PET-MAD, 10 runs (228 atoms): 713 to 1,749 s each on 16 vCPUs (AMD EPYC, Intel Xeon).", "r²SCAN relaxation of the stack in our DFT code, 10 runs (228 atoms): 120 to 302 s each on 16 vCPUs (AMD EPYC, Intel Xeon)."]}